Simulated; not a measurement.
{"formula": "Ag2CoGaF7", "space_group": "Imma", "property": "refractive index and optical absorption", "method": {"name": "r²SCAN+U by independent particles, moved to HSE06's gap, without excitons, local fields, phonons or spin–orbit coupling", "program": "dft", "known_error": "We have no test on magnets, and in our tests on 54 other crystals with direct gaps over 1.2 eV, it missed the refractive index measured below the gap by 3% on average."}, "notes": ["In a magnet one shift for all transitions is crude, and those within an ion's own shell, which colour many such crystals, are missing.", "The onsets share the error of HSE06's gap. In our tests on 44 magnetic insulators of 3d metals, HSE06 missed the measured gap, mostly an edge of absorption, by 0.7 eV on average, and was usually too wide.", "The remaining notes are on the crystal's structure and ground state.", "In our tests on five chlorides and bromides, the gap in r²SCAN with a U was up to 1.5 eV too narrow. We have tested no fluoride, whose gap may be several eV too narrow.", "r²SCAN+U can choose the wrong magnetic order, or give one to a crystal that really has none."], "structure": {"cell": {"a": 7.3, "b": 10.249, "c": 7.751}, "sites": [["Ag", "4a", 0, 0, 0], ["Ag", "4c", 0.25, 0.25, 0.25], ["Co", "4d", 0.25, 0.25, 0.75], ["Ga", "4b", 0, 0, 0.5], ["F", "4e", 0, 0.25, 0.8539], ["F", "8h", 0, 0.0867, 0.2812], ["F", "16j", 0.1879, 0.1155, 0.5651]], "relaxed_in": "r²SCAN+U (U = 2.3 eV on Co)", "starting_structure": "a calculated one from the Materials Cloud three-dimensional crystals database, as copied in the data set Massive Atomic Diversity"}, "values": {"refractive_index_at_long_wavelengths": 1.6, "electronic_permittivity": 2.55, "refractive_index_at_589_nm": 1.61, "refractive_index_at_589_nm_by_polarisation": {"along a": 1.62, "along b": 1.61, "along c": 1.61}, "birefringence_at_long_wavelengths": 0.006, "birefringence_at_589_nm": 0.007, "abbe_number": 47, "onset_of_direct_absorption_at_1_per_μm_eV": 4.11, "onset_above_band_gap_eV": 1.21, "onset_of_direct_absorption_at_10_per_μm_eV": 6.47, "direct_absorption_at_589_nm_per_μm": 0, "efficiency_of_an_ideal_solar_cell_0.5_μm_thick_by_direct_absorption_percent": 0.5}, "ground_state": {"method": "r²SCAN+U", "program": "dft", "energy_above_hull_meV_per_atom": 9, "magnetic_order": "antiferromagnetic"}, "notes_on_the_results": {"notes": ["Every transition is moved up by 1.03 eV, which makes the least direct gap 2.90 eV, as in HSE06. That is also its band gap.", "The transition across r²SCAN+U's least direct gap, at Γ, is forbidden or nearly so: its Kane energy 2|p|²/m is under 0.01 eV. No transition at that point up to 3.0 eV higher has a mean Kane energy of 1 eV.", "Direct absorption that is under 1 per μm, but can still matter in a thick piece, begins at the least direct gap of 2.90 eV.", "Some polarisation reaches 1 per μm at 3.98 eV, and at 4.23 eV all of them do, a spread of 0.25 eV. By axis, it is first reached at 4.18 eV along a, 4.23 eV along b and 3.98 eV along c.", "Up to 10 eV, the mean ε₂, smoothed, has a peak of 1.7 at 9.5 eV.", "Sunlight (AM1.5G) offers 2.4 mA/cm² above the band gap of 2.90 eV, of which a film 500 nm thick on a mirror, with no reflection at its front, absorbs 0.2. With only the radiative loss of a perfect absorber with that gap, a film's efficiency would be 0.5%."]}, "run_times": {"this_property": ["HSE06 single point (22 atoms, 3×3×3 k-mesh, spin-polarised): 52 s on 16 vCPUs (AMD EPYC).", "r²SCAN+U single point with independent-particle optics, 2 runs (22 atoms, 5×5×5 k-mesh, spin-polarised): 44 s (1 k-point for the optics, 41 empty bands) and 16 min (74 empty bands) on 16 vCPUs (AMD EPYC).", "Together these used 4.6 vCPU-hours."]}}